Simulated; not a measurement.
{"material": "amorphous Si₃₃S₆₇", "family": "infrared chalcogenide glasses", "design": {"base": "S", "second": "Si", "second_percent": 33, "third": null, "third_percent": 0, "fourth": null, "fourth_percent": 0}, "nominal_atomic_percent": {"S": 67.0, "Si": 33.0}, "method": "One cell of this glass, which learned potentials quenched from the melt and DFT then relaxed. One cell's values scatter about the glass's. The melts were cooled under a load, which was chosen to bring six trial glasses near their measured densities. So fast a quench leaves more disorder than a real glass has, and the composition may really crystallise or unmix. VASP then calculated the cells in r²SCAN+rVV10 at one k-point, without spin. A learned potential proposes how the ions follow a strain or a field, and directions in which it slides are pinned. That can leave one cell's modulus a fifth too high. The moduli are Voigt's averages, an upper bound. Neighbours are counted within 0.4 Å of the sum of their covalent radii but not across four-membered rings, and their means are over the atoms. The mean bond length averages each kind of bond's median. The formation energy is from the elements' crystals and molecules, with no correction. The electrons' responses are plain r²SCAN's. The spectrum is of independent electrons on a finer mesh, with the empty bands raised by HSE06's shift. Tauc's line is fitted where α is 100,000 to 400,000 per cm. The index is at 1550 nm, from that spectrum alone. The index leaves out the defects' absorption, below the Tauc gap or under 0.25 eV in r²SCAN. A nearly gapless cell's index can be a fifth from the others'.", "check_against_measurements": {"summary": "Against measurements on chalcogenide films and glasses, this method's mean error, and its root-mean-square error in a change, were: density 3% low and 4% (32 cases, and 1 with no value); Young's modulus 14% low and 20% (32 cases); index 7% high and 11% (18 cases); dielectric constant κ 4% high and 24% (8 cases, and 2 with no value); Tauc gap 22% low and 29% (27 cases). Over amorphous materials of all sorts, they were 1% high and 2% for 50 bond lengths, and 1% high and 13% for 53 coordination numbers. Between like materials the Tauc gap did no better than predicting no change. There were too few cases to judge dielectric constant κ. No formation energy or thermal conductivity was compared.", "properties": {"density": {"bar": "met", "least_change_taken_as_resolved": "10%"}, "Young's modulus": {"bar": "missed, with an error in a change of 20%, against a bar of 13% and 44% for predicting no change", "least_change_taken_as_resolved": "22%"}, "refractive index": {"bar": "missed, with an error in a change of 11%, against a bar of 3.5% and 22% for predicting no change", "least_change_taken_as_resolved": "13%"}, "mean bond length": {"bar": "missed, with an error in a change of 2.7% among films, against a bar of 2% and 22% for predicting no change", "least_change_taken_as_resolved": "4%"}, "mean coordination number": {"bar": "missed, with an error in a change of 13% (15% among films), against a bar of 10% and 69% for predicting no change", "least_change_taken_as_resolved": "17%"}}, "failed": {"Tauc gap, between like materials": "an error in a change of 29%, against a bar of 9% and 24% for predicting no change"}}, "atoms_in_the_cell": {"S": 67, "Si": 33}, "density_g_per_cm3": 1.729, "youngs_modulus_gpa": 11.199, "mean_coordination": 2.66, "mean_bond_length_angstrom": 2.147, "formation_energy_ev_per_atom": -0.522, "static_dielectric_constant": 4.709, "refractive_index": 1.864, "tauc_gap_ev": 3.265, "bulk_modulus_gpa": 7.634, "shear_modulus_gpa": 4.46, "electronic_dielectric_constant": 3.554, "hse06_gap_between_levels_at_gamma_ev": 1.263, "failures": [], "structure_from_the_learned_potential": {"cubic_cell_side_angstrom": 14.314, "positions_angstrom": {"S": [[2.141, 5.627, 11.609], [9.995, 5.252, 8.932], [3.741, 1.088, 5.162], [5.896, 6.206, 4.756], [4.476, 12.614, 8.925], [8.64, 5.211, 6.175], [1.586, 5.954, 4.958], [7.803, 1.403, 11.779], [4.673, 0.435, 12.299], [12.196, 4.765, 14.296], [1.114, 0.514, 8.5], [13.185, 9.303, 5.147], [6.657, 14.276, 12.681], [7.947, 6.083, 4.419], [9.135, 9.496, 3.536], [3.446, 8.726, 3.865], [4.785, 3.601, 11.282], [9.567, 2.493, 0.195], [4.32, 12.247, 4.98], [6.222, 8.141, 2.018], [6.127, 2.661, 0.265], [12.821, 13.958, 10.765], [13.232, 9.221, 8.367], [7.431, 8.126, 13.229], [1.21, 0.456, 11.974], [8.904, 1.356, 3.477], [10.404, 6.916, 12.237], [2.717, 8.679, 13.679], [0.85, 6.462, 8.165], [8.185, 12.677, 5.312], [0.212, 11.372, 13.793], [0.364, 9.169, 1.845], [3.692, 4.349, 2.641], [0.044, 3.933, 2.825], [4.615, 5.809, 14.11], [13.899, 12.33, 3.065], [7.715, 12.084, 9.748], [10.088, 8.432, 7.117], [2.616, 12.042, 1.88], [13.855, 12.282, 6.724], [12.886, 3.046, 8.393], [5.113, 10.487, 11.715], [10.836, 3.318, 11.364], [11.106, 0.335, 5.969], [1.325, 0.901, 2.082], [5.667, 9.296, 8.752], [1.202, 5.739, 0.597], [1.203, 11.664, 10.231], [2.514, 3.382, 7.306], [7.757, 4.753, 12.188], [12.254, 6.176, 6.343], [6.074, 9.665, 5.498], [4.016, 6.496, 7.56], [10.502, 12.615, 3.065], [2.555, 8.599, 10.298], [13.053, 5.573, 10.829], [10.766, 4.371, 3.053], [5.532, 6.872, 11.004], [0.201, 1.491, 5.356], [8.749, 9.306, 0.017], [7.139, 11.627, 2.112], [2.709, 2.782, 13.965], [13.565, 1.206, 11.931], [12.258, 1.194, 2.567], [8.876, 5.874, 1.016], [11.149, 2.402, 5.734], [13.993, 7.916, 12.847]], "Si": [[2.246, 5.45, 6.923], [14.302, 10.189, 6.763], [0.651, 11.255, 1.59], [10.26, 6.289, 7.12], [8.657, 6.355, 13.271], [8.714, 11.583, 3.552], [12.19, 8.276, 6.738], [1.473, 13.353, 3.125], [2.62, 11.671, 8.576], [1.918, 4.188, 3.829], [3.029, 4.655, 0.639], [1.448, 13.147, 7.216], [2.502, 7.818, 8.309], [9.677, 13.969, 4.5], [7.833, 2.944, 13.325], [10.784, 2.35, 3.648], [2.13, 2.462, 5.411], [7.751, 9.588, 1.904], [4.228, 5.524, 12.025], [14.156, 1.869, 3.263], [2.363, 9.839, 7.131], [4.611, 2.439, 13.079], [5.925, 11.216, 9.792], [11.83, 4.201, 9.627], [11.568, 5.107, 12.257], [0.699, 9.324, 14.048], [1.561, 6.942, 13.175], [2.625, 13.568, 5.194], [4.668, 8.801, 10.537], [5.508, 8.213, 4.053], [3.969, 10.175, 5.383], [10.339, 4.341, 0.946], [0.58, 13.688, 10.229]]}}, "structure_relaxed_by_dft": {"cubic_cell_side_angstrom": 14.346, "positions_angstrom": {"S": [[2.167, 5.654, 11.66], [9.95, 5.009, 8.889], [3.771, 1.113, 5.199], [5.936, 6.246, 4.738], [4.574, 12.641, 8.987], [8.718, 5.222, 6.129], [1.788, 6.013, 4.933], [7.867, 1.452, 11.947], [4.735, 0.456, 12.302], [12.258, 4.776, 0.081], [1.356, 0.547, 8.357], [13.37, 9.154, 5.27], [6.691, 0.019, 12.817], [7.987, 6.109, 4.395], [9.204, 9.603, 3.592], [3.505, 8.795, 3.913], [4.839, 3.628, 11.35], [9.535, 2.601, 0.371], [4.405, 12.29, 4.9], [6.305, 8.229, 2.064], [6.068, 2.687, 0.332], [12.598, 13.587, 9.191], [13.369, 9.245, 8.483], [7.496, 8.203, 13.301], [14.16, 0.732, 11.405], [8.974, 1.464, 3.607], [10.451, 6.917, 12.289], [2.708, 8.682, 13.722], [0.945, 6.536, 8.149], [8.23, 12.772, 5.378], [0.18, 11.352, 13.833], [0.383, 9.188, 1.877], [3.697, 4.205, 2.613], [0.048, 3.964, 2.931], [4.605, 5.819, 14.178], [13.969, 12.365, 3.078], [7.811, 12.041, 9.834], [10.237, 8.362, 7.211], [2.621, 12.08, 1.822], [13.998, 12.256, 6.721], [12.502, 2.429, 8.857], [5.152, 10.5, 11.784], [10.711, 3.317, 11.663], [11.185, 0.369, 6.048], [1.332, 0.931, 2.07], [5.696, 9.307, 8.814], [1.214, 5.731, 0.636], [1.243, 11.879, 10.265], [2.514, 3.441, 7.328], [7.749, 4.821, 12.389], [12.393, 6.059, 6.6], [6.146, 9.702, 5.546], [4.112, 6.538, 7.619], [10.555, 12.743, 3.135], [2.584, 8.639, 10.35], [13.042, 5.383, 10.86], [10.854, 4.442, 3.158], [5.541, 6.893, 11.068], [0.252, 1.437, 5.361], [8.775, 9.431, 0.04], [7.209, 11.728, 2.158], [2.68, 2.785, 13.934], [12.362, 0.952, 10.358], [12.304, 1.24, 2.625], [9.018, 6.05, 1.118], [11.262, 2.438, 5.825], [14.026, 7.879, 12.913]], "Si": [[2.355, 5.521, 6.928], [0.121, 10.144, 6.841], [0.659, 11.266, 1.593], [10.334, 6.236, 7.139], [8.701, 6.432, 13.406], [8.771, 11.691, 3.606], [12.361, 8.205, 6.901], [1.508, 13.393, 3.083], [2.717, 11.759, 8.594], [1.966, 4.195, 3.858], [3.024, 4.623, 0.634], [1.6, 13.143, 7.11], [2.612, 7.873, 8.359], [9.723, 14.065, 4.582], [7.808, 2.987, 13.49], [10.88, 2.408, 3.734], [2.151, 2.48, 5.444], [7.816, 9.693, 1.96], [4.252, 5.547, 12.091], [14.225, 1.888, 3.287], [2.487, 9.894, 7.2], [4.612, 2.437, 13.118], [6.019, 11.214, 9.871], [11.591, 4.122, 9.918], [11.591, 5.137, 12.438], [0.692, 9.314, 14.107], [1.579, 6.931, 13.25], [2.707, 13.595, 5.105], [4.695, 8.828, 10.602], [5.57, 8.273, 4.086], [4.051, 10.241, 5.411], [10.372, 4.432, 1.069], [0.354, 13.715, 9.779]]}}, "run_times": ["melt and quench on a learned NEP in LAMMPS, and an anneal on PET-MAD-S 1.6, 6 runs (100 atoms): 929 to 1,123 s each on 4 vCPUs (AMD EPYC).", "r²SCAN+rVV10 relaxation in VASP, 6 runs (100 atoms): 242 to 3,933 s each on 16 vCPUs (AMD EPYC, Intel Xeon).", "r²SCAN response to a field in VASP, 4 runs (100 atoms): 1,029 to 2,267 s each on 16 vCPUs (AMD EPYC, Intel Xeon).", "r²SCAN+rVV10 force constants in VASP, 4 runs (100 atoms): 466 to 846 s each on 16 vCPUs (AMD EPYC, Intel Xeon).", "r²SCAN+rVV10 elastic constants in VASP, 5 runs (100 atoms): 807 to 1,679 s each on 16 vCPUs (AMD EPYC).", "HSE06 levels in VASP, 4 runs (100 atoms): 115 to 170 s each on 16 vCPUs (AMD EPYC).", "r²SCAN optical spectrum in VASP, 4 runs (100 atoms): 466 to 582 s each on 16 vCPUs (AMD EPYC, Intel Xeon).", "r²SCAN+rVV10 elastic constants in VASP, with no result: 1,084 s on 16 vCPUs (Intel Xeon)."]}